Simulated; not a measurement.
{"film": "amorphous Zn₂SiO₄", "guest": "Ag", "charge": "0", "method": "Plane-wave PAW DFT in our DFT code, at Γ, in fixed periodic cells with one added atom of the guest. Many starts were proposed by a learned potential, and r²SCAN found every structure here, with a cutoff of 330 eV, coarse grids and a held total spin. Energies are single points at those structures, with a free spin and the program's search for lower electronic states, in r²SCAN, r²SCAN+rVV10 and PBEsol at 570 eV, and in HSE06 and DD-PBE0 at 510 eV. (The cutoffs are smooth, and the program's warnings quote their upper ends, 10% higher.) Another method may prefer another site, spin or path than r²SCAN's. DD-PBE0 is PBE0 with 1/ε∞ of exact exchange, here 0.32. A full shell with a wide gap was tested for a magnetic state only in r²SCAN. There is no spin–orbit coupling, and no thermal or zero-point term. A cell's highest filled and lowest empty Kohn–Sham levels are given where they lie at the guest, shifted for its images, which can put them outside the gap.", "cells": "The film is modelled by 5 periodic cells, with no surface, which were chosen from 8 for a low energy and a wide gap. They were quenched from the melt, with springs to keep hot anions from pairing: 5 by the learned potential NEP89, under 1 GPa, at a median of about 8 K/ps. The learned potential PET-MAD-S 1.6 then annealed each briefly and kept whichever of 320 or more local disturbances lowered it, and r²SCAN+rVV10 relaxed it to zero stress. This record uses 2 of them.", "check_against_measurements": "This film and charge haven't been checked. In the method's main check, which it missed, singly charged ions' barriers in SiO₂ and As₂Se₃ were about a quarter too low. Six looser comparisons were from 56% too low to 31% too high, and four disputed or doubtful measurements were missed by factors of 2 to 9.", "known_errors": "Cells' barriers scatter by a median 21% of their mean. A missed chain leaves a barrier too high, and a missed site too low. Searched twice as hard from another seed, 11 barriers under 2.8 eV moved by a mean of 7% (37% at worst). Higher ones are usually too high: 11 moved by a mean of 12% (39% at worst), mostly downwards. The RPA, at r²SCAN's structures, differed from 113 full shells' barriers by a mean of 4%, and VASP's r²SCAN from 14 barriers by 1%. In cells four times as large, 9 barriers at charge +1 moved by a mean of 1.4%, and 3 other saddles weren't found again. Real films have rarer and deeper traps, and other defects, than a few small cells do.", "film_alone": {"atoms_in_a_cell": {"O": 64, "Si": 16, "Zn": 32}, "density_g_per_cm3": 4.56, "r²SCAN_permittivity_at_Γ_as_a_median_of_three_cells": {"static": 9.92, "optical": 3.15}, "gap_at_Γ_eV": {"r²SCAN": 2.85, "r²SCAN+rVV10": 2.79, "PBEsol": 2.27, "HSE06": 4.15, "DD-PBE0": 5.62}}, "definitions": "A cell's barrier is the highest top on the lowest chain of hops found that takes the guest from its lowest site to a site at least 10 Å away, and counts from the lowest site. The search, in r²SCAN, pulled the guest from the low sites in many directions, ran elastic bands between some of them, converged the saddles that mattered, and relaxed to both sides of each. The other methods were run only at the first site and r²SCAN's one or two highest tops, so they can miss their own highest. It's that atom's own barrier, with no field and no other defect. The charge is the whole cell's, and the barrier has no correction for its images. The film's strain energy is that of its atoms as they stand, with the guest taken away, over the untouched film. Its lasting change compares the last site with the first, each emptied and relaxed. Two of the film's atoms count as bonded up to 0.33 Å over their covalent radii's sum, unless both are Si, Ge, B or P and they share two or more N, O or C neighbours. A bond is listed as broken or made only if their distance also changes by over 0.5 Å, and a metal's contacts with metals, Si or Ge aren't listed.", "methods_spread_percent_of_r²SCAN's": 21, "methods_agree_on_the_cells'_order": true, "rates": {"about": "log₁₀ of the rate a second of such a move, from each method's mean barrier, with an assumed prefactor of 10¹³ a second, no field, and the film and the charge unchanged. An error of 0.2 eV is 1.5 powers of ten at 400 °C.", "100 °C": {"r²SCAN": -7.3, "r²SCAN+rVV10": -7.1, "PBEsol": -4.8, "HSE06": -8.5, "DD-PBE0": -9.1, "r²SCAN's_slowest_and_fastest_cells": [-10.6, -4.1]}, "400 °C": {"r²SCAN": 1.8, "r²SCAN+rVV10": 1.8, "PBEsol": 3.1, "HSE06": 1.1, "DD-PBE0": 0.7, "r²SCAN's_slowest_and_fastest_cells": [-0.1, 3.5]}}, "by_cell": {"cell 1": {"search": "247 pulls and 13 bands met 88 sites and 23 converged saddles, in 7,193 force calls, of which the last 3,602 gained little or nothing.", "r²SCAN": {"lowest_site": {"film's_bonds_changed": {"broken": {"Zn–O": 9}, "made": {"Zn–O": 7}}, "neighbours_Å": "O 2.32, O 2.43, O 2.59, Zn 2.77", "guest's_Bader_charge_e": 0.51, "cell's_moment_μB": 1.0, "guest's_Hirshfeld_moment_μB": 0.16, "film's_strain_energy_eV": 0.51}, "highest_top": {"distance_from_the_lowest_site_Å": 6.8, "film's_bonds_changed_since_then": {"broken": {"Zn–O": 5}, "made": {"Zn–O": 5}}, "neighbours_Å": "O 2.12, O 2.28, O 2.48, O 2.48, Si 2.55, Zn 2.75", "guest's_Bader_charge_e": 0.49, "cell's_moment_μB": 1.0, "guest's_Hirshfeld_moment_μB": 0.07, "film's_strain_energy_eV": 1.35}, "hops": [{"top_eV": 0.27, "neighbours_at_the_top_Å": "O 2.35, O 2.36, O 2.45, O 2.65, O 2.69, Zn 2.90", "next_site_eV": 0.06, "neighbours_there_Å": "O 2.35, O 2.39, O 2.41, O 2.60, O 2.60", "guest_moves_Å": 0.4, "film's_largest_move_Å": 2.1, "lesser_sites_passed": 1}, {"top_eV": 1.64, "neighbours_at_the_top_Å": "O 2.15, O 2.23, O 2.53, O 2.69", "next_site_eV": 1.14, "neighbours_there_Å": "O 2.11, O 2.19, O 2.68, Zn 2.77, Zn 3.05", "guest_moves_Å": 4.7, "film's_largest_move_Å": 0.7}, {"neighbours_at_the_top_Å": "O 2.12, O 2.28, O 2.48, O 2.48, Si 2.55, Zn 2.75", "next_site_eV": 1.24, "neighbours_there_Å": "O 2.23, O 2.39, Zn 2.53, O 2.67, Zn 2.76, Zn 2.96, Zn 2.97", "guest_moves_Å": 4.0, "film's_largest_move_Å": 1.0, "lesser_sites_passed": 1}, {"top_eV": 1.67, "neighbours_at_the_top_Å": "O 2.40, O 2.44, O 2.54, Zn 2.56, Zn 2.70, Zn 2.83", "next_site_eV": 1.12, "neighbours_there_Å": "O 2.31, O 2.43, O 2.50, Zn 2.74, Zn 2.79, Zn 2.79", "guest_moves_Å": 2.3, "film's_largest_move_Å": 1.8, "lesser_sites_passed": 2}], "film's_bonds_changed_at_the_end": {"broken": {"Zn–O": 8}, "made": {"Zn–O": 10}}, "lasting_change_in_the_film_eV": 0.31}}}, "doubts": ["Some of these results are doubtful; see the notes after them."], "notes_on_the_results": {"doubts": ["At the lowest site in cell 1, in PBEsol, an electron lies in the film, away from the guest.", "At the highest top in cell 1, in r²SCAN, r²SCAN+rVV10, PBEsol, HSE06 and DD-PBE0, an electron lies in the film, away from the guest.", "At the highest top in cell 1, the program questions the state or energy in HSE06 and DD-PBE0 (gap_may_close).", "At the lowest site in cell 2, in r²SCAN, r²SCAN+rVV10, PBEsol, HSE06 and DD-PBE0, an electron lies in the film, away from the guest.", "At the lowest site in cell 2, the program questions the state or energy in HSE06 and DD-PBE0 (gap_may_close).", "At the highest top in cell 2, in r²SCAN, r²SCAN+rVV10, PBEsol, HSE06 and DD-PBE0, an electron lies in the film, away from the guest.", "At the highest top in cell 2, the program questions the state or energy in HSE06 and DD-PBE0 (gap_may_close)."]}, "run_times": ["further relaxations at one charge, in r²SCAN at the searches' cutoff, in our DFT code, 2 runs (113 atoms): 111 to 116 s each on one H100.", "a stretch of the search for hops, in r²SCAN at the searches' cutoff, in our DFT code, 5 runs (113 atoms): 528 to 1,298 s each on one H100.", "single points in r²SCAN, with the search for lower states, in our DFT code, 7 runs (112 to 113 atoms): 52 to 458 s each on 8 vCPUs (AMD EPYC 9755).", "single points in r²SCAN, then r²SCAN+rVV10, then PBEsol, with the search for lower states, in our DFT code, 6 runs (113 atoms): 191 to 266 s each on 8 vCPUs (AMD EPYC 9755).", "single points in HSE06, then DD-PBE0, with the search for lower states, in our DFT code, 6 runs (113 atoms): 24 to 31 s each on one H100.", "relaxations of the film with the guest taken out, in r²SCAN at the searches' cutoff, in our DFT code, 3 runs (112 atoms): 176 to 226 s each on 4 vCPUs (AMD EPYC 9755).", "searches for saddles and their ends with a learned potential, and not DFT, 2 runs (113 atoms): 261 to 503 s each on one shared H100.", "saddles from proposed paths, in r²SCAN at the searches' cutoff, in our DFT code (113 atoms): 41 s on one H100.", "bands that could complete a lower chain, in r²SCAN at the searches' cutoff, in our DFT code (113 atoms): 64 s on one H100."]}